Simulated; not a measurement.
{"material": "amorphous SiO₂/largely crystalline HfO₂ with an oxide layer of 75% Po and 25% Ga", "family": "dipole layers between amorphous silica and largely crystalline hafnia", "design": {"dopant": "Po", "codopant": "Ga", "share": 25}, "added_cations_1e14_per_cm2": {"Ga": 1.81, "Po": 5.44}, "method": "Learned potentials made this structure. NEP89 quenched the two films, and PET-MAD relaxed them, and then, with every mass set to 25 u, melted the middle of the stack at 5000 K, held it at 3200 K for 4.5 ps, cooled it to 1400 K in 9 ps and then to 100 K, and relaxed it. r²SCAN at 500 eV (PAW, Γ point, dipole correction) then relaxed it for up to 12 steps, towards 0.12 eV/Å. Atoms tagged 0 stayed where the potentials put them, and those tagged 2 moved as one body. The undoped stacks' and crystalline oxides' values were calculated beforehand in the DFT code, with the same PAW files. A threshold shift is the vacuum step of a blank, which is the same stack with a layer of HfO₂, less this stack's.", "check_against_measurements": "This method missed its check: for six elements, differences between mean shifts were 0.32 V off, where 0.25 was allowed and predicting no change gives 0.44. That supports a large change's direction, and not its size. The other quantities are unchecked. No measured shift was compared for Ga. No measured shift was compared for Po.", "limits": "There is no silicon channel, gate metal or fixed charge, and the layer was put at the interface by hand. The potentials have no explicit long-range electrostatics. PET-MAD's energies favour large dipoles more than r²SCAN's do, so it probably exaggerates differences between layers. The slab's free faces can set its gap. The melt's height is fixed by an assumed volume for each oxide, which the added thickness mostly repeats.", "note": "This is one small glass. Its step scatters from glass to glass by 0.6 to 1.2 V, depending on the layer, so only the mean of many is a prediction. A state's shares are as the DFT code divides it among the atoms, and another division would give other shares.", "zero_of_the_shifts": "The blank only adds HfO₂ to HfO₂, which should shift nothing, yet its vacuum step lies 0.26 ± 0.05 V from that of the stack with no layer, for an unknown cause. So the zero of these shifts is unsure by about that much, and those from the blank were mostly more negative than the measured ones.", "threshold_shift_of_all_cells_V": {"mean": -0.705, "standard_error": 0.066, "cells": 123, "mean_from_the_stack_with_no_layer": -0.446}, "r2SCAN": {"vacuum_step_hafnia_less_silica_eV": -0.896, "slab_gap_eV": 2.521, "highest_filled_state_shares": {"O": 0.87, "Si": 0.0, "Hf": 0.03, "Po": 0.09, "Ga": 0.0}, "lowest_empty_state_shares": {"O": 0.47, "Si": 0.04, "Hf": 0.02, "Po": 0.47, "Ga": 0.01}, "threshold_shift_V": -0.249, "largest_force_left_eV_per_angstrom": 0.113, "dopants": {"Ga": {"effective_coordination_number": 4.75, "oxygen_bond_angstrom": 1.916, "share_of_its_oxygens_on_Si": 0.3, "share_of_its_oxygens_on_Hf": 0.7}, "Po": {"effective_coordination_number": 4.17, "oxygen_bond_angstrom": 2.133, "share_of_its_oxygens_on_Si": 0.36, "share_of_its_oxygens_on_Hf": 0.55}}, "Si_O_Si_bridges": 39, "oxygens_on_one_Si": 18, "O_O_bonds": 0}, "structure_from_the_learned_potentials": {"cell_angstrom": [10.5, 10.5, 29.0], "elements": "O O O O O O O O O Si O O Si Si O Si Si Si O O O O O O O Si O O O O O Si O O O O O O O O O O Si Si Si O Si O O O Si O O O Si Si O O Si Si Si O Si O Si Si O O Si O Si Si O Hf O O Hf Hf Hf O O Hf Hf O O O O Hf O O O O Hf Hf Hf Hf Hf O O O O Hf Hf O O O Hf O Hf O O O Hf Hf O O Hf O O Hf O Hf O O O Hf Hf O O O O O O Hf O O O O O O O O O O O O O Po Ga O Po O O Po Po O O O O Ga O O O Po Po O O", "tags": "01101110110101000101001000100111001000011100110111111101000100000100111121112212122111121122111111222112222212221121222222121221111122122212111111111111111111111111111", "positions_angstrom": [[2.528, 2.356, 7.574], [2.734, 8.045, 10.67], [10.021, 10.46, 10.734], [9.384, 2.866, 5.301], [6.815, 2.616, 12.244], [1.274, 5.202, 10.882], [8.564, 8.701, 14.764], [5.701, 1.542, 7.96], [5.152, 1.766, 10.48], [2.511, 8.648, 9.206], [9.777, 0.232, 5.571], [1.997, 6.626, 13.174], [1.121, 2.605, 8.348], [0.418, 10.121, 12.099], [4.651, 5.591, 5.032], [5.046, 5.304, 8.186], [5.757, 1.38, 6.347], [10.28, 9.515, 9.418], [10.267, 6.33, 7.387], [10.066, 10.337, 13.462], [6.161, 8.542, 7.689], [0.676, 4.146, 8.192], [4.378, 10.233, 15.566], [8.3, 8.687, 6.02], [2.06, 7.514, 8.172], [2.782, 2.344, 5.956], [2.221, 3.196, 12.194], [6.246, 7.569, 5.246], [6.214, 5.723, 7.154], [9.948, 7.911, 9.687], [1.368, 9.786, 9.156], [1.824, 6.935, 14.812], [2.756, 3.814, 5.268], [6.211, 10.37, 5.872], [10.06, 3.27, 11.738], [10.495, 1.789, 7.507], [9.468, 9.701, 8.026], [2.093, 6.323, 5.863], [4.251, 1.66, 5.734], [3.917, 9.2, 8.649], [1.263, 2.475, 9.94], [5.834, 8.738, 10.336], [6.706, 8.83, 6.192], [8.045, 3.649, 5.888], [2.572, 1.842, 13.044], [7.506, 2.701, 9.571], [3.29, 5.213, 5.85], [0.557, 8.503, 12.053], [1.76, 0.56, 12.351], [4.858, 6.665, 9.099], [5.589, 1.562, 12.049], [5.37, 4.03, 9.111], [7.09, 7.981, 12.428], [4.51, 8.432, 12.712], [1.117, 7.121, 6.901], [5.928, 8.967, 11.927], [1.428, 1.684, 5.307], [7.371, 4.934, 5.06], [9.78, 4.975, 8.153], [1.044, 3.557, 11.158], [6.162, 5.963, 5.549], [6.855, 2.518, 5.911], [9.676, 9.382, 6.455], [8.59, 4.231, 7.328], [10.389, 1.69, 5.875], [5.216, 8.28, 8.934], [3.717, 4.89, 7.38], [0.492, 8.458, 6.21], [7.619, 7.748, 15.686], [9.236, 5.187, 9.702], [5.94, 2.484, 9.254], [10.039, 9.332, 14.74], [3.49, 8.96, 23.968], [10.398, 3.964, 18.574], [8.785, 5.389, 18.298], [6.117, 7.884, 15.031], [1.741, 2.559, 23.538], [1.742, 7.808, 23.536], [6.843, 6.306, 13.458], [6.993, 6.519, 23.905], [1.77, 2.708, 18.101], [3.49, 5.144, 22.438], [5.242, 7.807, 23.537], [6.112, 0.02, 12.263], [5.19, 0.329, 18.312], [4.202, 1.668, 12.935], [0.07, 2.607, 20.046], [10.495, 10.395, 22.437], [0.074, 0.159, 20.436], [3.403, 2.527, 20.073], [10.489, 3.71, 23.962], [5.24, 9.275, 22.148], [8.727, 6.642, 19.872], [1.689, 1.406, 19.765], [5.303, 6.739, 19.778], [1.788, 3.55, 16.029], [8.197, 3.609, 11.19], [7.824, 8.169, 17.218], [10.492, 6.52, 23.904], [3.493, 1.27, 23.91], [1.742, 4.024, 22.146], [6.907, 9.539, 18.517], [3.593, 3.978, 18.673], [8.744, 9.278, 22.144], [1.744, 1.297, 21.956], [8.745, 6.549, 21.95], [8.741, 2.557, 23.531], [10.492, 8.962, 23.962], [8.924, 1.236, 19.919], [6.989, 3.708, 23.958], [5.238, 1.296, 21.95], [6.993, 1.268, 23.901], [6.993, 4.219, 18.335], [1.695, 6.618, 19.746], [5.241, 6.546, 21.953], [7.896, 6.231, 15.165], [5.24, 2.558, 23.531], [8.741, 4.027, 22.143], [8.747, 1.299, 21.948], [10.491, 5.143, 22.436], [1.744, 6.546, 21.953], [6.992, 10.392, 22.435], [8.448, 2.849, 18.829], [3.492, 3.711, 23.964], [0.597, 8.066, 14.91], [6.991, 5.144, 22.436], [3.492, 10.393, 22.442], [1.865, 7.786, 18.031], [7.15, 7.95, 19.882], [3.448, 0.042, 20.222], [10.458, 5.367, 20.327], [8.903, 10.211, 18.58], [1.744, 9.272, 22.144], [8.743, 7.81, 23.533], [7.193, 0.698, 16.962], [3.491, 6.519, 23.908], [10.492, 1.269, 23.908], [5.239, 4.025, 22.142], [5.303, 8.204, 18.267], [6.992, 8.96, 23.961], [3.465, 7.838, 19.984], [10.188, 10.358, 15.998], [2.127, 2.21, 14.565], [6.973, 0.352, 20.233], [3.665, 3.642, 16.675], [6.988, 5.35, 20.278], [7.931, 5.311, 12.146], [0.001, 9.051, 17.787], [5.022, 1.421, 19.962], [3.164, 7.649, 15.323], [10.197, 6.686, 11.272], [1.384, 10.47, 18.253], [10.37, 7.818, 19.646], [3.45, 9.224, 18.427], [8.389, 1.954, 15.747], [5.574, 2.927, 18.961], [7.176, 3.423, 16.468], [1.539, 5.47, 15.43], [6.64, 1.54, 14.648], [4.504, 8.64, 14.686], [1.693, 5.116, 18.414], [3.531, 5.39, 20.276], [4.986, 5.736, 13.215], [3.538, 6.496, 11.895], [5.285, 1.42, 16.233], [10.282, 3.363, 16.614], [5.262, 5.404, 18.28]]}, "structure_after_r2SCAN": {"cell_angstrom": [10.5, 10.5, 29.0], "elements": "O O O O O O O O O Si O O Si Si O Si Si Si O O O O O O O Si O O O O O Si O O O O O O O O O O Si Si Si O Si O O O Si O O O Si Si O O Si Si Si O Si O Si Si O O Si O Si Si O Hf O O Hf Hf Hf O O Hf Hf O O O O Hf O O O O Hf Hf Hf Hf Hf O O O O Hf Hf O O O Hf O Hf O O O Hf Hf O O Hf O O Hf O Hf O O O Hf Hf O O O O O O Hf O O O O O O O O O O O O O Po Ga O Po O O Po Po O O O O Ga O O O Po Po O O", "tags": "01101110110101000101001000100111001000011100110111111101000100000100111121112212122111121122111111222112222212221121222222121221111122122212111111111111111111111111111", "positions_angstrom": [[2.528, 2.356, 7.574], [2.759, 7.998, 10.679], [9.978, 10.294, 10.84], [9.384, 2.866, 5.301], [6.764, 2.516, 12.335], [1.213, 5.098, 10.971], [8.785, 8.086, 14.709], [5.701, 1.542, 7.96], [5.123, 1.758, 10.489], [2.5, 8.631, 9.232], [9.777, 0.232, 5.571], [2.138, 6.448, 13.245], [1.121, 2.605, 8.348], [0.408, 9.907, 12.183], [4.651, 5.591, 5.032], [5.046, 5.304, 8.186], [5.757, 1.38, 6.347], [10.24, 9.451, 9.448], [10.267, 6.33, 7.387], [10.142, 10.036, 13.619], [6.161, 8.542, 7.689], [0.676, 4.146, 8.192], [4.384, 9.991, 15.517], [8.3, 8.687, 6.02], [2.06, 7.514, 8.172], [2.782, 2.344, 5.956], [2.189, 3.046, 12.223], [6.246, 7.569, 5.246], [6.214, 5.723, 7.154], [9.907, 7.848, 9.682], [1.33, 9.741, 9.214], [2.022, 6.643, 14.894], [2.756, 3.814, 5.268], [6.211, 10.37, 5.872], [10.031, 3.131, 11.771], [10.495, 1.789, 7.507], [9.468, 9.701, 8.026], [2.093, 6.323, 5.863], [4.251, 1.66, 5.734], [3.898, 9.198, 8.658], [1.234, 2.43, 9.934], [5.831, 8.695, 10.317], [6.706, 8.83, 6.192], [8.045, 3.649, 5.888], [2.536, 1.684, 13.07], [7.481, 2.656, 9.616], [3.29, 5.213, 5.85], [0.561, 8.29, 12.083], [1.716, 0.404, 12.38], [4.839, 6.657, 9.092], [5.542, 1.46, 12.05], [5.372, 4.026, 9.114], [7.147, 7.893, 12.342], [4.587, 8.271, 12.727], [1.117, 7.121, 6.901], [5.95, 8.873, 11.91], [1.428, 1.684, 5.307], [7.371, 4.934, 5.06], [9.78, 4.975, 8.153], [1.015, 3.447, 11.204], [6.162, 5.963, 5.549], [6.855, 2.518, 5.911], [9.676, 9.382, 6.455], [8.59, 4.231, 7.328], [10.389, 1.69, 5.875], [5.199, 8.272, 8.921], [3.717, 4.89, 7.38], [0.492, 8.458, 6.21], [7.708, 7.285, 15.649], [9.232, 5.159, 9.691], [5.915, 2.472, 9.264], [10.151, 8.936, 14.834], [3.6, 8.277, 24.063], [10.518, 3.312, 18.721], [8.888, 4.757, 18.412], [6.255, 7.686, 14.961], [1.852, 1.876, 23.633], [1.852, 7.126, 23.631], [6.815, 6.19, 13.346], [7.103, 5.836, 24.0], [1.89, 2.105, 18.308], [3.601, 4.462, 22.532], [5.352, 7.125, 23.632], [6.101, -0.064, 12.212], [5.258, -0.297, 18.325], [4.165, 1.523, 12.932], [0.165, 1.927, 20.181], [10.605, 9.712, 22.532], [0.182, -0.525, 20.516], [3.56, 1.83, 20.202], [10.599, 3.027, 24.056], [5.35, 8.592, 22.243], [8.843, 6.002, 19.989], [1.808, 0.747, 19.884], [5.415, 6.1, 19.874], [1.893, 3.268, 16.163], [8.16, 3.453, 11.276], [7.919, 7.65, 17.18], [10.602, 5.838, 23.999], [3.603, 0.587, 24.005], [1.852, 3.341, 22.241], [6.993, 8.923, 18.554], [3.708, 3.292, 18.818], [8.854, 8.596, 22.239], [1.854, 0.614, 22.051], [8.855, 5.867, 22.045], [8.852, 1.874, 23.626], [10.602, 8.279, 24.057], [9.041, 0.579, 20.026], [7.099, 3.025, 24.052], [5.348, 0.613, 22.045], [7.103, 0.586, 23.996], [7.12, 3.591, 18.47], [1.82, 5.963, 19.796], [5.352, 5.864, 22.048], [7.758, 5.767, 15.07], [5.35, 1.875, 23.626], [8.851, 3.344, 22.238], [8.857, 0.616, 22.043], [10.601, 4.461, 22.531], [1.854, 5.863, 22.048], [7.102, 9.709, 22.53], [8.596, 2.178, 18.872], [3.602, 3.028, 24.059], [0.831, 7.795, 15.052], [7.101, 4.461, 22.531], [3.602, 9.71, 22.537], [1.952, 7.169, 18.116], [7.281, 7.299, 19.916], [3.57, -0.653, 20.296], [10.608, 4.708, 20.394], [8.991, 9.529, 18.717], [1.854, 8.59, 22.239], [8.853, 7.128, 23.628], [7.318, 0.108, 17.068], [3.601, 5.836, 24.003], [10.602, 0.586, 24.003], [5.349, 3.342, 22.237], [5.406, 7.579, 18.368], [7.102, 8.277, 24.056], [3.572, 7.169, 20.062], [10.11, 9.86, 16.159], [2.104, 2.021, 14.588], [7.032, -0.28, 20.294], [3.78, 3.012, 16.794], [7.105, 4.693, 20.382], [8.004, 5.259, 12.053], [0.101, 8.447, 17.901], [5.163, 0.725, 20.059], [3.388, 7.306, 15.413], [10.074, 6.563, 11.227], [1.502, 9.849, 18.336], [10.46, 7.178, 19.685], [3.547, 8.574, 18.506], [8.488, 1.371, 15.886], [5.698, 2.245, 19.027], [7.263, 2.852, 16.589], [1.723, 5.172, 15.476], [6.823, 1.0, 14.753], [4.601, 8.413, 14.688], [1.82, 4.51, 18.391], [3.609, 4.713, 20.356], [5.033, 5.54, 12.931], [3.482, 6.366, 11.813], [5.433, 0.976, 16.395], [10.48, 2.919, 16.717], [5.383, 4.755, 18.403]]}, "run_times": ["melt and quench of 2 cells with the learned potential PET-MAD, 64 runs (167 atoms): 2,151 to 11,276 s each on 4 vCPUs (AMD EPYC, Intel Xeon).", "r²SCAN relaxation, 127 runs (167 atoms): 520 to 3,984 s each on 16 vCPUs (AMD EPYC, Intel Xeon).", "HSE06 single point, 4 runs (167 atoms): 663 to 1,108 s each on 16 vCPUs (AMD EPYC, Intel Xeon)."]}